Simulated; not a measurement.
{"formula": "V3Cr8Al", "space_group": "P3m1", "property": "Bader charges", "method": {"name": "r²SCAN, with Bader's analysis of the density", "program": "our DFT code", "known_error": "In our tests on over 100 crystals, our DFT code's and VASP's mean charges of an element differed by 0.01 e in the median, and by about 0.3 e at most, in perchlorates, where our DFT code's match a calculation with all the electrons."}, "notes": ["Sites are numbered by element in the order of the structure's list, and are given only where an element's atoms differ by 0.05 e or more.", "A Bader charge is not an oxidation state: in a salt it's usually smaller, and in an alloy it also counts how the atoms share the space.", "Our own script averages the atoms' charges, and gives any maximum of the density on a bond between two like atoms of a non-metal or metalloid to those atoms.", "Electrons between the atoms, as in an electride, count as an atom's unless the density has a maximum there.", "The remaining notes are on the crystal's structure and ground state.", "r²SCAN puts the magnetic metals Cr, Fe and Co too low in energy beside many of their compounds, so one that has been made can seem unstable, most of all where that element is among its competing phases."], "values": {"mean_charges_e": {"V": 0.84, "Cr": -0.45, "Al": 1.12}, "charges_of_unlike_sites_e": {"Cr1": -0.45, "Cr2": -0.55, "Cr3": -0.41, "Cr4": -0.46}, "mean_basin_volumes_Å3": {"V": 11.1, "Cr": 13.2, "Al": 9.3}}, "structure": {"cell": {"a": 4.713, "c": 7.728}, "sites": [["V", "1a", 0, 0, 0], ["V", "1a", 0, 0, 0.3826], ["V", "1b", "1/3", "2/3", 0.5018], ["Cr", "1c", "2/3", "1/3", 0.4413], ["Cr", "1c", "2/3", "1/3", 0.944], ["Cr", "3d", 0.4951, 0.5049, 0.1929], ["Cr", "3d", 0.8368, 0.1632, 0.6905], ["Al", "1b", "1/3", "2/3", 0.8775]], "relaxed_in": "r²SCAN", "starting_structure": "a guess, made by putting other elements into a known structure and scaling its cell"}, "ground_state": {"method": "r²SCAN", "program": "our DFT code", "energy_above_hull_meV_per_atom": 290, "magnetic_order": "none"}, "run_times": {"this_property": ["Our DFT code, r²SCAN single point with Bader charges (12 atoms, 756 k-points): 2.3 min on 4 vCPUs (AMD EPYC)."]}}